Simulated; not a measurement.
{"formula": "MnAlSi", "space_group": "Pnma", "property": "Seebeck coefficient against doping and temperature", "of": {"carriers": "electrons"}, "method": {"name": "Boltzmann equation at a constant relaxation time, on r²SCAN's bands with spin–orbit coupling", "program": "The DFT code and BoltzTraP2 26.3.1", "known_error": "In our tests on 18 doped crystals with gaps under 1 eV in r²SCAN, it missed 76 measured coefficients by 24 μV/K in the median, and nine in ten by under 100."}, "notes": ["BoltzTraP2 interpolated the bands from 241 k-points that symmetry leaves distinct, and misses further points near the edges by about 2 meV.", "Each mass is that of one parabolic band with as many electrons and the same conductivity or Seebeck coefficient. Those are of the electrons alone, and count the undoped crystal's own among them.", "The values without an axis are for grains of all orientations side by side.", "While one sign of carrier conducts, the coefficient depends on how the relaxation time changes with energy, and not on its length. The second set of values has scattering in proportion to the density of states, which in doped crystals missed measurements by more, nearly always falling short, and sometimes had the wrong sign.", "Doping only moves the Fermi level in the static crystal's bands, which is crude at 10²¹ per cm³. Phonon drag and polarons are left out, and whether the crystal can be so doped or so heated isn't calculated.", "The remaining notes are on the crystal's structure and ground state.", "In an intermetallic compound, boride, carbide or silicide of a transition metal, the gap in r²SCAN can be too wide as well as too narrow."], "caution": "Some of these results are doubtful; see the notes after them.", "structure": {"cell": {"a": 6.014, "b": 3.022, "c": 7.819}, "sites": [["Mn", "4c", 0.1238, 0.25, 0.2446], ["Al", "4c", 0.1275, 0.25, 0.5877], ["Si", "4c", 0.1246, 0.25, 0.9047]], "relaxed_in": "r²SCAN", "starting_structure": "a calculated one from the Open Quantum Materials Database"}, "values": {"net_doping_per_cm3": [1e+18, 1e+19, 1e+20, 1e+21], "seebeck_coefficient_microvolt_per_K": {"300 K": [-678, -481, -290, -128], "600 K": [-729, -582, -385, -196], "900 K": [-145, -435, -426, -234]}, "seebeck_coefficient_with_scattering_by_density_of_states_microvolt_per_K": {"300 K": [-560, -364, -186, -79], "600 K": [-616, -502, -309, -144], "900 K": [66, -272, -366, -186]}, "seebeck_coefficient_by_axis_microvolt_per_K": {"a": {"300 K": [-677, -480, -292, -142], "600 K": [-668, -596, -401, -214], "900 K": [117, -278, -439, -251]}, "b": {"300 K": [-673, -475, -284, -118], "600 K": [-700, -568, -371, -182], "900 K": [-32, -367, -412, -222]}, "c": {"300 K": [-683, -486, -296, -133], "600 K": [-782, -588, -390, -201], "900 K": [-590, -591, -431, -235]}}, "conductivity_over_relaxation_time_1e18_per_ohm_m_s": {"300 K": [0.021, 0.21, 2.1, 19], "600 K": [0.02, 0.19, 1.9, 18], "900 K": [0.16, 0.23, 1.6, 16]}, "conductivity_over_relaxation_time_by_axis_1e18_per_ohm_m_s": {"a": {"300 K": [0.011, 0.11, 1.1, 9.9], "600 K": [0.011, 0.1, 1.0, 10], "900 K": [0.15, 0.16, 0.98, 9.7]}, "b": {"300 K": [0.026, 0.26, 2.6, 23], "600 K": [0.023, 0.21, 2.1, 19], "900 K": [0.2, 0.26, 1.7, 16]}, "c": {"300 K": [0.027, 0.27, 2.7, 25], "600 K": [0.025, 0.25, 2.5, 24], "900 K": [0.14, 0.28, 2.2, 21]}}, "undoped_seebeck_coefficient_microvolt_per_K": {"600 K": -58, "900 K": -94}, "undoped_seebeck_coefficient_with_scattering_by_density_of_states_microvolt_per_K": {"600 K": 209, "900 K": 112}, "undoped_seebeck_coefficient_by_axis_microvolt_per_K": {"a": {"600 K": 343, "900 K": 166}, "b": {"600 K": 76, "900 K": 20}, "c": {"600 K": -890, "900 K": -582}}, "undoped_conductivity_over_relaxation_time_1e18_per_ohm_m_s": {"600 K": 0.0064, "900 K": 0.16}, "undoped_conductivity_over_relaxation_time_by_axis_1e18_per_ohm_m_s": {"a": {"600 K": 0.0064, "900 K": 0.15}, "b": {"600 K": 0.0084, "900 K": 0.2}, "c": {"600 K": 0.0044, "900 K": 0.13}}, "undoped_carriers_of_each_sign_per_cm3": {"600 K": 1.8e+17, "900 K": 5.4e+18}, "fermi_level_above_the_conduction_band_bottom_eV": {"300 K": [-0.12, -0.06, 0.0, 0.09], "600 K": [-0.32, -0.21, -0.09, 0.05], "900 K": [-0.41, -0.35, -0.19, 0.0]}, "conductivity_mass_in_electron_masses": {"300 K": [1.3, 1.3, 1.3, 1.5], "600 K": [1.5, 1.5, 1.5, 1.6], "900 K": [1.7, 1.7, 1.7, 1.8]}, "seebeck_mass_in_electron_masses": {"300 K": [4.2, 4.2, 4.4, 4.9], "600 K": [4.6, 4.6, 4.6, 4.7], "900 K": [4.4, 4.4, 4.3, 4.3]}, "highest_power_factor_over_relaxation_time_1e10_W_per_m_K2_s": {"300 K": 32, "600 K": 68, "900 K": 86}, "doping_at_that_power_factor_per_cm3": {"300 K": 1e+21, "600 K": 1e+21, "900 K": 1e+21}, "seebeck_coefficient_at_that_power_factor_microvolt_per_K": {"300 K": -128, "600 K": -196, "900 K": -234}, "gap_of_these_bands_eV": 0.82}, "ground_state": {"method": "r²SCAN", "program": "dft", "energy_above_hull_meV_per_atom": 62, "magnetic_order": "none"}, "notes_on_the_results": {"notes": ["The undoped crystal's own electrons and holes change the coefficient by 10 μV/K or more up to 10¹⁸ per cm³ at 600 K and up to 10¹⁹ at 900 K, and the second set's often at heavier doping and lower temperature too. Those values hang on the gap, and on giving electrons and holes the same relaxation time.", "The bands have a gap of 0.82 eV, against a gap of 0.82 eV without spin–orbit coupling.", "Within 0.3 eV of their bottom, the conduction bands have minima at a point near k = (0, 0.22, 0) (2 valleys), at a point near k = (0.5, 0.27, 0) (2 valleys, shared by 2 bands, 0.03 eV higher) and at the zone-boundary point k = (0.5, 0, 0) (one valley, shared by 2 bands, 0.10 eV higher). Here k is in the reciprocal axes of the conventional cell. Valleys with a barrier of under 15 meV between them count as one.", "The undoped values hang on the gap, and the coefficient above all on the assumption that electrons and holes have the same relaxation time. At 600 and 900 K the two sets disagree even in its sign, so the bands alone don't settle it. At 300 K the gap is too wide for the sums to give them.", "The highest power factor is sought among the dopings of 10¹⁷ to 10²¹ per cm³ that give the coefficient the carriers' own sign, and leave the Fermi level within 0.5 eV of the gap. At 300, 600 and 900 K it is still rising at one of those limits.", "The remaining notes are on the crystal's structure and ground state.", "The crystal lies 62 meV per atom above another structure of this formula, one from our own calculations in space group P4/nmm."]}, "run_times": {"this_property": ["r²SCAN+SOC single point with band energies, 3 runs (12 atoms, 120 k-points): from 7 s (bands at 7 k-points) to 25 s (bands at 214 k-points) on 16 vCPUs, summing to 45 s.", "BoltzTraP2, band interpolation and Boltzmann transport (12 atoms, 16 bands, 241 irreducible k-points): 7 s on 4 vCPUs (Intel Xeon).", "BoltzTraP2, band interpolation and search for valleys (12 atoms, 16 bands, 241 irreducible k-points): 5 s on 4 vCPUs (Intel Xeon).", "Together these used 13 vCPU-minutes."]}}